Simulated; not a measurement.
{"formula": "Ca6AuGa5", "space_group": "Cmmm", "property": "electric field gradients and quadrupole couplings", "method": {"name": "r²SCAN", "program": "dft", "known_error": "In our tests on 74 crystals, 83 quadrupole couplings of various elements lay typically 10% from the measured ones, and within 25% four times in five, though small ones can be far off."}, "notes": ["Spin–orbit coupling is left out, which can move the gradients at and beside Au. In our tests it moved some heavy elements' by next to nothing, and Bi's in Bi₂Se₃ by over half."], "caution": "Some of these results are doubtful; see the notes after them.", "values": {"sites": null}, "structure": {"cell": {"a": 5.135, "b": 15.471, "c": 7.294}, "sites": [["Ca", "4k", 0, 0, 0.2463], ["Ca", "8n", 0, 0.3363, 0.2504], ["Au", "2b", 0.5, 0, 0], ["Ga", "2c", 0.5, 0, 0.5], ["Ga", "4i", 0, 0.1737, 0], ["Ga", "4j", 0, 0.169, 0.5]], "relaxed_in": "r²SCAN", "starting_structure": "a calculated one from the Alexandria database"}, "ground_state": {"method": "r²SCAN", "program": "dft", "energy_above_hull_meV_per_atom": 56, "magnetic_order": "none"}, "notes_on_the_results": {"notes": ["The gradients are for atoms at rest. Vzz is the tensor's principal value of largest size, in 10²¹ V/m², and η its asymmetry. C_Q is the size of eQVzz/h, for ¹⁹⁷Au, which has spin 3/2 and Q = +547 mb (Stone, IAEA, INDC(NDS)-0833, 2021). A site's number counts its element's sites in the structure's order. None is given as a value, since a gradient at Au didn't settle.", "The gradient at Au didn't settle, since its Vzz of about −7.28 changes by 1.82 on a coarser mesh of k-points.", "Vzz at other sites: Ca1 −0.42, Ca2 −0.36, Ga1 −0.62 (with η = 0.97, so of unsure sign), Ga2 +0.76, Ga3 −0.48. Vzz at Ga1 and Ga2 is unsure, since it changes much with the k-points.", "At another element's site that isn't called unsure, a coarser mesh of k-points may change the gradient by up to a quarter, or by 0.04 × 10²¹ V/m² where it is small."]}, "run_times": {"this_property": ["r²SCAN single point with electric field gradients, 2 runs (12 atoms, 800 eV cutoff): 32 s (320 k-points) and 55 s (648 k-points) on 16 vCPUs (AMD EPYC)."]}}